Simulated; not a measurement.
{"formula": "Al5P3S3", "space_group": "Pmm2", "property": "Bader charges", "method": {"name": "r²SCAN, with Bader's analysis of the density", "program": "our DFT code", "known_error": "In our tests on over 100 crystals, our DFT code's and VASP's mean charges of an element differed by 0.01 e in the median, and by about 0.3 e at most, in perchlorates, where our DFT code's match a calculation with all the electrons."}, "notes": ["Sites are numbered by element in the order of the structure's list, and are given only where an element's atoms differ by 0.05 e or more.", "A Bader charge is not an oxidation state: in a salt it's usually smaller, and in an alloy it also counts how the atoms share the space.", "Our own script averages the atoms' charges, and gives any maximum of the density on a bond between two like atoms of a non-metal or metalloid to those atoms.", "The remaining notes are on the crystal's structure and ground state.", "The gap in r²SCAN is typically 20 to 30% too narrow, by our tests."], "structure": {"cell": {"a": 3.793, "b": 11.369, "c": 5.44}, "sites": [["Al", "1a", 0, 0, 0], ["Al", "2g", 0, 0.3432, 0.0155], ["Al", "2h", 0.5, 0.171, 0.5041], ["P", "1c", 0.5, 0, 0.2571], ["P", "2g", 0, 0.1739, 0.7588], ["S", "1b", 0, 0.5, 0.7837], ["S", "2h", 0.5, 0.336, 0.2645]], "relaxed_in": "r²SCAN", "starting_structure": "a calculated one from the Alexandria database"}, "values": {"mean_charges_e": {"Al": 2.25, "P": -2.19, "S": -1.56}, "charges_of_unlike_sites_e": {"Al1": 2.19, "Al2": 2.3, "Al3": 2.23, "S1": -1.51, "S2": -1.59}, "mean_basin_volumes_Å3": {"Al": 5.9, "P": 34.4, "S": 34.0}}, "ground_state": {"method": "r²SCAN", "program": "our DFT code", "energy_above_hull_meV_per_atom": 11, "magnetic_order": "none"}, "run_times": {"this_property": ["Our DFT code, r²SCAN single point with Bader charges (11 atoms, 180 k-points): 24 s on 4 vCPUs (AMD EPYC)."]}}